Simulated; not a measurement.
{"property": "adsorption energy", "adsorbate": "SiH2(NHtBu)2", "adsorbate_name": "bis(tert-butylamino)silane", "adsorbate_formula": "C8H22N2Si", "surface": "bare α-Al₂O₃(0001)", "series": ["Adsorption of the disubstituted silanes, SiH2X2, on bare α-Al₂O₃(0001), changing the group X", "Adsorption of SiH2(NHtBu)2 on bare oxides, changing the oxide", "Adsorption of SiH2(NHtBu)2 on α-Al₂O₃(0001), changing how the surface is ended"], "definition": "The energy of the slab with one adsorbate, less those of the relaxed clean slab and the free adsorbate, so that a negative one means binding. It has no zero-point, thermal or spin–orbit term.", "method": "Plane-wave PAW DFT, with a dipole correction and Gaussian smearing of 0.01 eV, extrapolated to none. r²SCAN+rVV10 relaxed the slabs at a cutoff of 570 eV with the Γ point. rev-vdW-DF2, RPBE-D3, HSE06-D3 and ωB97M-V are self-consistent single points on those structures, at 510 eV (570 for ωB97M-V). D3 is the dftd3 library's, with zero damping for RPBE and Becke–Johnson damping for HSE06. The free adsorbate is in a box, at Γ, relaxed from a conformer that the learned potential OrbMol chose. The DFT code's cutoffs are the middle of a smooth edge, and its single points have its search for lower electronic states. The slab's runs have no spin, and that with the adsorbate was tested for a magnetic state.", "slab": "The slab was cut from the bulk crystal, with 4 Al–O₃–Al layers, of which the lowest is held. Its back is bare and relaxed. Its cell has 56 Al and 84 O, and one adsorbate on one side, which is 0.73 per nm².", "search": "The learned potential PET-MAD with D3 and another learned potential proposed poses from 240 starts and 48 further moves. DFT took a few steps in 9 trials, and went on to relax 2. The search was for the whole molecule, and didn't look for its reactions, whose products may lie much lower. Starts were put in contact, so a barrier may lie between the gas and a structure here.", "known_errors": "Against 25 measured energies of small molecules on bare MgO, TiO₂ and ZnO, r²SCAN+rVV10 passed our check. It missed them by 0.12 eV on average (20% of their mean), always binding too strongly, and changes between like cases by 0.08 eV (23%). The other methods' errors in the energies were 9% in rev-vdW-DF2, 17% in RPBE-D3, 24% in HSE06-D3 and 19% in ωB97M-V. None of those adsorbates had Si, so this case counts as unchecked. In 76 adsorptions of molecules on silicon and, less often, its oxide and nitride, mostly weak ones, the mean differences from our values corrected to CCSD(T) were 8% (0.05 eV) for r²SCAN+rVV10, 10% for rev-vdW-DF2, 12% for ωB97M-V, 15% for RPBE-D3 and 17% for HSE06-D3. In 70 random cases, two searches that were at least as thorough as this one differed by over 0.05 eV in five (by up to 1.2 eV, or about 50%), and in a sixth only one of them found a minimum with the molecule whole. So a lower structure is missed in a few per cent or more. In 25 cases, 1.3 to 2 times the area moved the energy by 0.02 eV on average (1%), and 0.19 at most. In 27 cases on nine crystalline faces, a slab half as thick again moved it by 0.01 eV on average (1%) and 0.08 at most, but on rutile TiO₂(110) the thickness moved it by up to 0.3 eV (12%).", "doubts": ["Some of these results are doubtful; see the notes after them."], "adsorption_energy_eV": {"r²SCAN+rVV10": -3.21, "rev-vdW-DF2": -2.97, "RPBE-D3": -3.07, "HSE06-D3": -3.51, "ωB97M-V": -3.29}, "agreement": "The 5 functionals agree on the sign. They span 0.54 eV, or 17% of r²SCAN+rVV10's value.", "in_r²SCAN+rVV10": {"geometry": {"about": "A bond here is a distance within 0.4 Å of the sum of two covalent radii, or 0.3 Å with H.", "binding": "2 of its N are each bonded to 1 Al of the surface; its Si is bonded to 1 O of the surface. Within the slab 1 Al–O bond opened.", "bonds_to_the_surface": {"adsorbate N (which had bonds to 1 C, 1 H and 1 Si) to surface Al (which had bonds to 3 O)": {"ang": [1.88, 1.9], "bond_index_ICOBI": [0.54, 0.53]}, "adsorbate Si (which had bonds to 2 H and 2 N) to surface O (which had bonds to 3 Al)": {"ang": [1.73], "bond_index_ICOBI": [0.68]}}, "height_of_its_lowest_Si_over_the_outermost_Al_and_O_ang": 2.06, "its_most_changed_bonds_free_and_adsorbed_ang": {"Si–N": [[1.712, 2.026], [1.72, 1.99]], "C–N": [[1.469, 1.507], [1.468, 1.496]], "Si–H": [[1.489, 1.478], [1.484, 1.48]]}, "largest_move_in_the_slab_but_for_H_ang": {"Al": 0.49}, "shortest_distance_to_its_periodic_images_ang": 3.7}, "parts_of_the_energy_eV": {"straining_the_slab": 1.91, "straining_the_adsorbate": 4.33, "between_its_periodic_images_without_the_slab": -0.03, "joining_the_two_in_those_shapes": -9.42}, "rVV10's_term_within_the_whole_eV": -0.73, "bader_charges_e": {"net_on_the_adsorbate's_atoms": 0.01, "at_its_closest_bonds_before_and_after": {"adsorbate Si (which had bonds to 2 H and 2 N)": [3.03, 3.02], "surface O (which had bonds to 3 Al)": [-1.71, -1.72], "adsorbate N (which had bonds to 1 C, 1 H and 1 Si)": [-1.55, -1.54], "surface Al (which had bonds to 3 O)": [2.55, 2.56]}}, "dipole_of_the_free_adsorbate_debye": 1.26, "shift_of_the_vacuum_level_on_adsorption_eV": -0.5, "other_relaxed_structures": [{"binding": "2 of its N are each bonded to 1 Al of the surface.", "closest_bonds": ["adsorbate N (which had bonds to 1 C, 1 H and 1 Si) to surface Al (which had bonds to 3 O), 2.02 Å", "adsorbate N (which had bonds to 1 C, 1 H and 1 Si) to surface Al (which had bonds to 3 O), 2.09 Å"], "energy_from_the_same_zero_eV": -2.88}], "structure": {"about": "In Å, from the slab's nearest atom, with z along the outward normal.", "cell_ang": [[12.576, 0.0, 0.0], [-6.288, 10.891, 0.0], [0.0, 0.0, 31.0]], "adsorbate": ["Si 0.36 -0.23 1.68", "H -0.13 -1.51 2.23", "H 0.87 1.02 2.28", "C -3.72 0.86 2.98", "C -2.46 -0.01 3.03", "C -2.86 -1.45 2.70", "C -1.82 0.05 4.41", "N -1.49 0.52 2.02", "H -4.44 0.54 3.73", "H -3.47 1.91 3.17", "H -4.19 0.79 1.99", "H -2.02 -2.14 2.79", "H -3.64 -1.78 3.39", "H -3.25 -1.52 1.68", "H -2.52 -0.29 5.18", "H -1.53 1.08 4.66", "H -0.93 -0.58 4.46", "H -1.32 1.49 2.29", "C 3.63 0.83 2.65", "C 3.08 -0.57 2.93", "C 2.32 -0.59 4.25", "C 4.24 -1.56 3.00", "N 2.18 -1.01 1.80", "H 4.17 0.86 1.70", "H 2.84 1.57 2.61", "H 4.32 1.10 3.45", "H 1.51 0.14 4.27", "H 1.89 -1.58 4.44", "H 2.99 -0.36 5.08", "H 4.81 -1.57 2.07", "H 3.88 -2.58 3.19", "H 4.92 -1.29 3.82", "H 1.96 -1.99 1.99"], "nearest_atoms_of_the_slab": ["O 0.00 0.00 0.00", "Al -1.76 0.56 0.16", "Al 2.84 -1.06 0.02", "O 5.16 0.98 -0.44", "O -2.89 -0.54 -0.49", "O -4.53 1.45 -0.44", "O 4.40 -1.64 -0.46", "O 1.56 -2.10 -0.57", "O 2.60 0.56 -0.50", "O -3.62 -3.19 -0.45", "O -1.90 2.14 -0.47", "O -0.97 -2.48 -0.47", "Al -5.21 -2.62 -0.35", "O 3.55 3.01 -0.44", "O 0.68 2.54 -0.43", "Al -2.50 -2.07 -1.32", "O -5.49 -0.96 -0.45", "Al 1.07 1.00 -1.29", "Al -6.11 2.05 -0.38", "Al 3.75 1.50 -1.60", "O 6.06 -3.68 -0.44", "O 3.48 -4.07 -0.43", "Al 5.54 -0.55 -1.30", "Al 1.98 3.61 -0.33", "Al -4.30 -0.02 -1.60", "Al 0.20 -1.68 -1.72", "Al 1.99 -3.65 -1.33", "Al -0.72 -4.16 -0.34"]}}, "orbital_levels_from_the_vacuum_eV": {"about": "A thin slab's edges differ from a thick crystal's, and may be those of either face. An empty level within 1.2 eV of the vacuum is left out.", "r²SCAN+rVV10": {"clean_slab_over_the_whole_zone": {"highest_filled": -6.63, "lowest_empty": -1.29}, "free_adsorbate": {"highest_filled": -5.37}, "with_the_adsorbate_on_the_mesh": {"highest_filled": -5.64, "shares_of_those_on_the_adsorbate": [0.85]}}, "HSE06": {"clean_slab_over_the_whole_zone": {"highest_filled": -7.37}, "free_adsorbate": {"highest_filled": -6.06}, "with_the_adsorbate_on_the_mesh": {"highest_filled": -6.25, "shares_of_those_on_the_adsorbate": [0.88]}}}, "notes_on_the_results": {"doubts": ["It counts as whole, but has 1 Si–N bond stretched by over 18%, and so has gone part of the way to a reaction."]}, "runs_below": "They are those on the slab with its adsorbate, and any that ran out of memory. The references' had like inputs, and are left out with their warnings. The first steps were stopped after six on purpose, which the DFT code can call a failure.", "run_times": ["relaxations with a learned potential, and not DFT (173 atoms): 44 s on one shared H100.", "search for poses with the learned potential PET-MAD-S 1.6.0 and D3 (173 atoms): 1,719 s on 16 vCPUs (AMD EPYC).", "r²SCAN+rVV10 first steps from several poses in the DFT code, 3 runs (173 atoms): 106 to 452 s each on 8 vCPUs (AMD EPYC).", "r²SCAN+rVV10 relaxation, 2 runs (173 atoms): 82 to 327 s each on 8 vCPUs (AMD EPYC).", "r²SCAN+rVV10 single point, 2 runs (173 atoms): 305 to 483 s each on 8 vCPUs (Intel Xeon).", "rev-vdW-DF2 and RPBE single points (173 atoms): 68 s on 8 vCPUs (AMD EPYC).", "HSE06 single point (173 atoms): 14 s on one H200.", "ωB97M-V single point (173 atoms): 20 s on one H200."]}